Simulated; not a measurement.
{"material": "Ni(111) on Al₂O₃(0001) (corundum structure)", "family": "metal films on oxides and halides", "design": {"metal": "Ni(111)", "substrate": "Al2O3(0001)"}, "interface": "Ni(111) on Al₂O₃(0001) (corundum structure)", "metal_structure": "fcc", "model": "A clean film on a clean face, at 0 K. It is strained to a common cell with at least six of its atoms to a layer, and never to a smaller one or a multiple of that, even where the two lattices match, so it usually meets the face at many different sites. The work of adhesion is the work to part them, or twice the metal's surface energy if that is less. The contact angle follows from it by the Young–Dupré equation.", "method": "r²SCAN+rVV10 with PAW at 450 eV, in the DFT code. The learned potential PET-MAD searched for the face's reconstruction and the film's placing, and DFT relaxed the lowest that it found, with the ceramic's lower half held and the film's outer layers rigid. There is no dipole correction. Each material's crystal and surface energy, and an insulator's band edges, were calculated once beforehand, and aren't among this design's timed runs.", "check_against_measurements": {"summary": "The work of adhesion was compared with published wetting, mostly read at second hand (Harding 1970, Ogino 1973, Li 1992, Gladkikh 2015, and others). Nearly all is of liquid drops, whose works were divided by 0.78, the median ratio of the liquids' measured tensions to the calculated surface energies. On 46 pairs, changes were 0.73 J/m² off, against 0.84 for predicting none, but changes of substrate alone were no better than predicting none, and Fe, Co and Ni on silica came out about 1 J/m² too low. So the least change is supported only for a change of metal. A single contact angle, fitted to all pairs, does better, at 0.60. Pairs that reacted in the laboratory were left out, though some are allowed here, such as Ti on MgO. The angle was not scored, and the height and the barrier are unchecked. Three pairs that were found later, on Y₂O₃ and BaTiO₃, were missed by 0.4 to 0.6 J/m², and leave those figures nearly as they are. Only 16 of the listed crystals were compared, so the rest are unchecked, as are films of Sb, Bi and compounds.", "properties": {"work of adhesion": {"bar": "missed, with an error in a change of 0.73 J/m² where at most 0.45 was allowed, and 73% of signs right where 80% were needed", "least_change_taken_as_resolved": "0.8 J/m²"}}, "failed": {"a work of adhesion's change between two substrates": "an error in a change of 0.68 J/m², against a bar of 0.45 and 0.60 for predicting no change"}}, "warnings": ["The pair was screened for reactions by a potential with no spin, which can miss this metal's."], "work_of_adhesion_J_per_m2": 1.45, "work_to_part_J_per_m2": 1.45, "work_to_part_before_sides_relax_J_per_m2": 2.13, "work_to_part_by_PET_MAD_J_per_m2": 1.03, "given_back_as_sides_relax_J_per_m2": {"film": 0.32, "ceramic": 0.36}, "contact_angle_degrees": 114, "metal_surface_energy_J_per_m2": 2.47, "ceramic_surface_energy_mean_of_both_faces_J_per_m2": 2.13, "first_layer_above_highest_ceramic_atom_angstrom": 1.93, "first_layer_to_nearest_ceramic_atom": {"Ni–Al": {"least_angstrom": 2.24, "mean_angstrom": 2.68, "film_atoms": 22, "film_atoms_near_the_least": 7, "near_means_within_angstrom": 0.35}, "Ni–O": {"least_angstrom": 2.23, "mean_angstrom": 2.59, "film_atoms": 22, "film_atoms_near_the_least": 12, "near_means_within_angstrom": 0.35}}, "in_the_top_angstrom_of_a_cell_of_the_bare_face": "1 Al and 3 O", "area_angstrom2": 117.3, "film_principal_strains": [0.0646, -0.0371], "angle_as_laid_between_film_shortest_in_plane_bond_and_face_shortest_repeat_degrees": 0.0, "k_mesh": [5, 1, 1], "electron_barrier_with_HSE06_edges_eV": 4.96, "ceramic_HSE06_gap_on_its_mesh_eV": 8.16, "barrier_range_over_the_middle_atoms_eV": 0.41, "barrier_definition": "The bulk's HSE06 conduction edge, lined up on the electrostatic potential at the slab's middle atoms, less the slab's r²SCAN+rVV10 Fermi level. The range is the span of those atoms' line-ups. That span is between single sites of a thin, relaxed slab, and isn't the mean's error. In 173 test designs the innermost atoms alone moved the mean by at most about 0.25 eV.", "bulk_HSE06_and_r2SCAN_edges_seconds_on_16_CPUs": 27, "structure_relaxed_by_PET_MAD": {"cell_angstrom": [[4.752, 0.0, 0.0], [0.0, 24.693, 0.0], [0.0, 0.0, 26.02]], "elements": ["Al", "Al", "Al", "Al", "Al", "Al", "O", "O", "O", "O", "O", "O", "O", "O", "O", "O", "O", "O", "O", "O", "O", "O", "O", "O", "Al", "Al", "Al", "Al", "Al", "Al", "Al", "Al", "Al", "Al", "Al", "Al", "O", "O", "O", "O", "O", "O", "O", "O", "O", "O", "O", "O", "O", "O", "O", "O", "O", "O", "Al", "Al", "Al", "Al", "Al", "Al", "Al", "Al", "Al", "Al", "Al", "Al", "O", "O", "O", "O", "O", "O", "O", "O", "O", "O", "O", "O", "O", "O", "O", "O", "O", "O", "Al", "Al", "Al", "Al", "Al", "Al", "Al", "Al", "Al", "Al", "Al", "Al", "O", "O", "O", "O", "O", "O", "O", "O", "O", "O", "O", "O", "O", "O", "O", "O", "O", "O", "Al", "Al", "Al", "Al", "Al", "Al", "Ni", "Ni", "Ni", "Ni", "Ni", "Ni", "Ni", "Ni", "Ni", "Ni", "Ni", "Ni", "Ni", "Ni", "Ni", "Ni", "Ni", "Ni", "Ni", "Ni", "Ni", "Ni", "Ni", "Ni", "Ni", "Ni", "Ni", "Ni", "Ni", "Ni", "Ni", "Ni", "Ni", "Ni", "Ni", "Ni", "Ni", "Ni", "Ni", "Ni", "Ni", "Ni", "Ni", "Ni", "Ni", "Ni", "Ni", "Ni", "Ni", "Ni", "Ni", "Ni", "Ni", "Ni", "Ni", "Ni", "Ni", "Ni", "Ni", "Ni", "Ni", "Ni", "Ni", "Ni", "Ni", "Ni", "Ni", "Ni", "Ni", "Ni", "Ni", "Ni", "Ni", "Ni", "Ni", "Ni", "Ni", "Ni", "Ni", "Ni", "Ni", "Ni", "Ni", "Ni", "Ni", "Ni", "Ni", "Ni"], "positions_angstrom": [[4.75, 2.741, 5.5], [2.374, 6.857, 5.5], [4.75, 10.972, 5.5], [2.374, 15.088, 5.5], [4.75, 19.203, 5.5], [2.374, 23.319, 5.5], [3.876, 1.307, 5.658], [1.5, 5.422, 5.658], [3.876, 9.538, 5.658], [1.5, 13.653, 5.658], [3.876, 17.768, 5.658], [1.5, 21.884, 5.658], [1.678, 2.702, 5.659], [4.054, 6.817, 5.659], [1.678, 10.933, 5.659], [4.054, 15.048, 5.659], [1.678, 19.164, 5.659], [4.054, 23.279, 5.659], [1.569, 0.101, 5.658], [3.945, 4.216, 5.658], [1.569, 8.332, 5.658], [3.945, 12.447, 5.658], [1.569, 16.563, 5.658], [3.945, 20.678, 5.658], [4.75, 24.691, 6.536], [2.374, 4.114, 6.536], [4.75, 8.229, 6.536], [2.374, 12.344, 6.536], [4.75, 16.46, 6.536], [2.374, 20.575, 6.536], [2.375, 1.37, 6.803], [4.751, 5.486, 6.803], [2.375, 9.601, 6.803], [4.751, 13.716, 6.803], [2.375, 17.832, 6.803], [4.751, 21.947, 6.803], [3.273, 24.688, 7.804], [0.897, 4.111, 7.804], [3.273, 8.226, 7.804], [0.897, 12.342, 7.804], [3.273, 16.457, 7.804], [0.897, 20.573, 7.804], [3.118, 2.836, 7.804], [0.742, 6.952, 7.804], [3.118, 11.067, 7.804], [0.742, 15.183, 7.804], [3.118, 19.298, 7.804], [0.742, 23.414, 7.804], [0.735, 1.281, 7.804], [3.111, 5.396, 7.804], [0.735, 9.512, 7.804], [3.111, 13.627, 7.804], [0.735, 17.742, 7.804], [3.111, 21.858, 7.804], [0.0, 2.744, 8.661], [2.376, 6.859, 8.661], [0.0, 10.974, 8.661], [2.376, 15.09, 8.661], [0.0, 19.205, 8.661], [2.376, 23.321, 8.661], [0.006, 0.005, 9.152], [2.384, 4.126, 9.145], [-0.002, 8.235, 9.142], [2.37, 12.336, 9.148], [-0.004, 16.45, 9.152], [2.375, 20.572, 9.154], [1.493, 2.755, 10.001], [3.846, 6.857, 9.967], [1.456, 10.956, 9.987], [3.829, 15.079, 9.998], [1.464, 19.202, 10.011], [3.861, 23.327, 10.013], [4.035, 4.01, 9.99], [1.637, 8.143, 9.982], [4.008, 12.262, 9.981], [1.639, 16.379, 9.989], [4.022, 20.482, 9.996], [1.656, 24.587, 9.998], [4.011, 1.469, 9.993], [1.626, 5.586, 9.971], [4.013, 9.701, 9.985], [1.64, 13.811, 9.99], [4.016, 17.919, 10.007], [1.636, 22.039, 10.01], [2.388, 1.384, 10.968], [4.752, 5.504, 10.952], [2.368, 9.6, 10.964], [4.744, 13.705, 10.96], [2.368, 17.821, 10.976], [4.752, 21.946, 10.979], [4.776, 2.763, 11.249], [2.377, 6.862, 11.225], [4.733, 10.958, 11.248], [2.354, 15.071, 11.25], [4.739, 19.194, 11.255], [2.385, 23.327, 11.255], [0.889, 1.422, 12.078], [3.249, 5.53, 12.066], [0.838, 9.647, 12.21], [3.217, 13.78, 12.233], [0.854, 17.903, 12.212], [3.254, 22.013, 12.14], [3.075, 0.045, 12.203], [0.713, 4.178, 12.19], [3.073, 8.278, 12.108], [0.679, 12.383, 12.106], [3.034, 16.481, 12.172], [0.668, 20.6, 12.205], [3.228, 2.644, 12.197], [0.812, 6.768, 12.118], [3.144, 10.888, 12.087], [0.761, 14.998, 12.079], [3.159, 19.094, 12.125], [0.83, 23.204, 12.195], [4.783, 24.709, 12.626], [2.406, 4.128, 12.632], [4.718, 8.188, 12.63], [2.33, 12.316, 12.627], [4.723, 16.439, 12.63], [2.381, 20.575, 12.622], [0.972, 13.756, 14.609], [3.356, 13.836, 14.415], [2.357, 16.091, 14.462], [1.108, 18.199, 14.408], [4.714, 15.971, 14.847], [3.49, 18.309, 14.537], [2.499, 20.479, 14.859], [1.246, 22.8, 14.425], [4.91, 20.512, 14.383], [3.633, 22.632, 14.53], [2.699, 24.936, 14.372], [1.474, 27.142, 14.644], [5.062, 25.0, 14.845], [3.82, 27.222, 14.441], [2.875, 29.503, 14.788], [1.735, 31.732, 14.546], [5.239, 29.39, 14.409], [4.127, 31.647, 14.719], [3.15, 33.918, 14.596], [2.087, 11.51, 14.807], [5.551, 34.132, 14.508], [4.45, 11.612, 14.586], [0.793, 12.393, 16.585], [3.177, 12.472, 16.567], [2.059, 14.715, 16.486], [1.033, 16.965, 16.576], [4.421, 14.566, 16.605], [3.389, 16.905, 16.554], [2.25, 19.061, 16.598], [1.182, 21.41, 16.53], [4.642, 19.189, 16.463], [3.594, 21.415, 16.611], [2.428, 23.645, 16.459], [1.413, 25.878, 16.637], [4.799, 23.558, 16.581], [3.742, 25.883, 16.534], [2.64, 28.073, 16.575], [1.56, 30.363, 16.536], [5.009, 28.112, 16.489], [3.988, 30.334, 16.643], [2.892, 32.568, 16.551], [1.833, 34.78, 16.613], [5.276, 32.646, 16.52], [4.201, 34.877, 16.519], [0.614, 10.994, 18.518], [2.99, 10.994, 18.518], [1.91, 13.239, 18.518], [0.83, 15.483, 18.518], [4.286, 13.239, 18.518], [3.206, 15.483, 18.518], [2.126, 17.728, 18.518], [1.046, 19.973, 18.518], [4.502, 17.728, 18.518], [3.422, 19.973, 18.518], [2.342, 22.218, 18.518], [1.262, 24.462, 18.518], [4.718, 22.218, 18.518], [3.638, 24.462, 18.518], [2.558, 26.707, 18.518], [1.478, 28.952, 18.518], [4.934, 26.707, 18.518], [3.854, 28.952, 18.518], [2.774, 31.197, 18.518], [1.694, 33.442, 18.518], [5.15, 31.197, 18.518], [4.07, 33.442, 18.518], [0.758, 13.987, 20.52], [3.134, 13.987, 20.52], [2.054, 16.232, 20.52], [0.974, 18.476, 20.52], [4.43, 16.232, 20.52], [3.35, 18.476, 20.52], [2.27, 20.721, 20.52], [1.19, 22.966, 20.52], [4.646, 20.721, 20.52], [3.566, 22.966, 20.52], [2.486, 25.211, 20.52], [1.406, 27.456, 20.52], [4.862, 25.211, 20.52], [3.782, 27.456, 20.52], [2.702, 29.7, 20.52], [1.622, 31.945, 20.52], [5.078, 29.7, 20.52], [3.998, 31.945, 20.52], [2.918, 34.19, 20.52], [1.838, 11.742, 20.52], [5.294, 34.19, 20.52], [4.214, 11.742, 20.52]]}, "structure_relaxed_by_DFT": {"cell_angstrom": [[4.752, 0.0, 0.0], [0.0, 24.693, 0.0], [0.0, 0.0, 26.02]], "elements": ["Al", "Al", "Al", "Al", "Al", "Al", "O", "O", "O", "O", "O", "O", "O", "O", "O", "O", "O", "O", "O", "O", "O", "O", "O", "O", "Al", "Al", "Al", "Al", "Al", "Al", "Al", "Al", "Al", "Al", "Al", "Al", "O", "O", "O", "O", "O", "O", "O", "O", "O", "O", "O", "O", "O", "O", "O", "O", "O", "O", "Al", "Al", "Al", "Al", "Al", "Al", "Al", "Al", "Al", "Al", "Al", "Al", "O", "O", "O", "O", "O", "O", "O", "O", "O", "O", "O", "O", "O", "O", "O", "O", "O", "O", "Al", "Al", "Al", "Al", "Al", "Al", "Al", "Al", "Al", "Al", "Al", "Al", "O", "O", "O", "O", "O", "O", "O", "O", "O", "O", "O", "O", "O", "O", "O", "O", "O", "O", "Al", "Al", "Al", "Al", "Al", "Al", "Ni", "Ni", "Ni", "Ni", "Ni", "Ni", "Ni", "Ni", "Ni", "Ni", "Ni", "Ni", "Ni", "Ni", "Ni", "Ni", "Ni", "Ni", "Ni", "Ni", "Ni", "Ni", "Ni", "Ni", "Ni", "Ni", "Ni", "Ni", "Ni", "Ni", "Ni", "Ni", "Ni", "Ni", "Ni", "Ni", "Ni", "Ni", "Ni", "Ni", "Ni", "Ni", "Ni", "Ni", "Ni", "Ni", "Ni", "Ni", "Ni", "Ni", "Ni", "Ni", "Ni", "Ni", "Ni", "Ni", "Ni", "Ni", "Ni", "Ni", "Ni", "Ni", "Ni", "Ni", "Ni", "Ni", "Ni", "Ni", "Ni", "Ni", "Ni", "Ni", "Ni", "Ni", "Ni", "Ni", "Ni", "Ni", "Ni", "Ni", "Ni", "Ni", "Ni", "Ni", "Ni", "Ni", "Ni", "Ni"], "positions_angstrom": [[4.75, 2.741, 5.5], [2.374, 6.857, 5.5], [4.75, 10.972, 5.5], [2.374, 15.088, 5.5], [4.75, 19.203, 5.5], [2.374, 23.319, 5.5], [3.876, 1.307, 5.658], [1.5, 5.422, 5.658], [3.876, 9.538, 5.658], [1.5, 13.653, 5.658], [3.876, 17.768, 5.658], [1.5, 21.884, 5.658], [1.678, 2.702, 5.659], [4.054, 6.817, 5.659], [1.678, 10.933, 5.659], [4.054, 15.048, 5.659], [1.678, 19.164, 5.659], [4.054, 23.279, 5.659], [1.569, 0.101, 5.658], [3.945, 4.216, 5.658], [1.569, 8.332, 5.658], [3.945, 12.447, 5.658], [1.569, 16.563, 5.658], [3.945, 20.678, 5.658], [4.75, 24.691, 6.536], [2.374, 4.114, 6.536], [4.75, 8.229, 6.536], [2.374, 12.344, 6.536], [4.75, 16.46, 6.536], [2.374, 20.575, 6.536], [2.375, 1.37, 6.803], [4.751, 5.486, 6.803], [2.375, 9.601, 6.803], [4.751, 13.716, 6.803], [2.375, 17.832, 6.803], [4.751, 21.947, 6.803], [3.273, 24.688, 7.804], [0.897, 4.111, 7.804], [3.273, 8.226, 7.804], [0.897, 12.342, 7.804], [3.273, 16.457, 7.804], [0.897, 20.573, 7.804], [3.118, 2.836, 7.804], [0.742, 6.952, 7.804], [3.118, 11.067, 7.804], [0.742, 15.183, 7.804], [3.118, 19.298, 7.804], [0.742, 23.414, 7.804], [0.735, 1.281, 7.804], [3.111, 5.396, 7.804], [0.735, 9.512, 7.804], [3.111, 13.627, 7.804], [0.735, 17.742, 7.804], [3.111, 21.858, 7.804], [0.0, 2.744, 8.661], [2.376, 6.859, 8.661], [0.0, 10.974, 8.661], [2.376, 15.09, 8.661], [0.0, 19.205, 8.661], [2.376, 23.321, 8.661], [0.009, 0.005, 9.134], [2.388, 4.126, 9.124], [0.003, 8.239, 9.118], [2.37, 12.34, 9.127], [-0.007, 16.452, 9.133], [2.376, 20.573, 9.137], [1.499, 2.76, 9.995], [3.86, 6.868, 9.969], [1.457, 10.961, 9.982], [3.828, 15.081, 9.993], [1.466, 19.203, 10.006], [3.865, 23.327, 10.008], [4.039, 4.016, 9.982], [1.64, 8.144, 9.98], [4.008, 12.257, 9.974], [1.631, 16.371, 9.988], [4.016, 20.482, 10.002], [1.657, 24.593, 9.995], [4.023, 1.473, 9.991], [1.638, 5.593, 9.968], [4.016, 9.698, 9.976], [1.634, 13.805, 9.984], [4.01, 17.92, 10.002], [1.644, 22.04, 10.008], [2.399, 1.39, 10.961], [4.767, 5.506, 10.939], [2.37, 9.607, 10.949], [4.734, 13.702, 10.955], [2.363, 17.815, 10.971], [4.759, 21.95, 10.977], [4.788, 2.77, 11.236], [2.393, 6.872, 11.213], [4.733, 10.96, 11.23], [2.348, 15.065, 11.236], [4.74, 19.193, 11.244], [2.395, 23.334, 11.245], [0.908, 1.446, 12.084], [3.273, 5.55, 12.048], [0.846, 9.652, 12.183], [3.212, 13.768, 12.193], [0.852, 17.892, 12.181], [3.262, 22.025, 12.152], [3.091, 0.058, 12.175], [0.73, 4.192, 12.161], [3.077, 8.292, 12.105], [0.667, 12.375, 12.112], [3.03, 16.473, 12.158], [0.679, 20.604, 12.181], [3.237, 2.661, 12.173], [0.842, 6.773, 12.126], [3.15, 10.883, 12.068], [0.763, 14.976, 12.084], [3.167, 19.083, 12.139], [0.836, 23.216, 12.174], [4.796, 24.725, 12.612], [2.424, 4.15, 12.596], [4.731, 8.197, 12.582], [2.331, 12.308, 12.594], [4.722, 16.429, 12.606], [2.385, 20.577, 12.616], [0.912, 13.854, 14.533], [3.295, 13.878, 14.423], [2.3, 16.151, 14.43], [1.076, 18.26, 14.416], [4.652, 16.045, 14.837], [3.458, 18.379, 14.448], [2.466, 20.52, 14.852], [1.221, 22.83, 14.398], [4.872, 20.566, 14.367], [3.6, 22.673, 14.473], [2.64, 24.973, 14.355], [1.428, 27.156, 14.589], [5.003, 25.005, 14.841], [3.783, 27.241, 14.425], [2.821, 29.5, 14.782], [1.648, 31.738, 14.486], [5.187, 29.415, 14.376], [4.047, 31.66, 14.688], [3.085, 33.945, 14.517], [2.059, 11.564, 14.796], [5.494, 34.171, 14.503], [4.424, 11.672, 14.532], [0.785, 12.425, 16.566], [3.174, 12.476, 16.563], [2.047, 14.711, 16.483], [1.015, 16.965, 16.58], [4.413, 14.589, 16.589], [3.366, 16.925, 16.551], [2.233, 19.068, 16.581], [1.18, 21.406, 16.539], [4.62, 19.19, 16.458], [3.591, 21.43, 16.598], [2.433, 23.643, 16.458], [1.41, 25.884, 16.616], [4.805, 23.551, 16.576], [3.746, 25.882, 16.548], [2.642, 28.061, 16.569], [1.573, 30.369, 16.541], [5.017, 28.115, 16.487], [3.982, 30.342, 16.63], [2.879, 32.586, 16.534], [1.816, 34.794, 16.597], [5.258, 32.63, 16.505], [4.186, 34.879, 16.494], [0.62, 10.977, 18.532], [2.996, 10.977, 18.532], [1.916, 13.222, 18.532], [0.836, 15.466, 18.532], [4.292, 13.222, 18.532], [3.212, 15.466, 18.532], [2.132, 17.711, 18.532], [1.052, 19.956, 18.532], [4.508, 17.711, 18.532], [3.428, 19.956, 18.532], [2.348, 22.201, 18.532], [1.268, 24.446, 18.532], [4.724, 22.201, 18.532], [3.644, 24.446, 18.532], [2.564, 26.69, 18.532], [1.484, 28.935, 18.532], [4.94, 26.69, 18.532], [3.86, 28.935, 18.532], [2.78, 31.18, 18.532], [1.7, 33.425, 18.532], [5.156, 31.18, 18.532], [4.076, 33.425, 18.532], [0.764, 13.97, 20.533], [3.14, 13.97, 20.533], [2.06, 16.215, 20.533], [0.98, 18.46, 20.533], [4.436, 16.215, 20.533], [3.356, 18.46, 20.533], [2.276, 20.704, 20.533], [1.196, 22.949, 20.533], [4.652, 20.704, 20.533], [3.572, 22.949, 20.533], [2.492, 25.194, 20.533], [1.412, 27.439, 20.533], [4.868, 25.194, 20.533], [3.788, 27.439, 20.533], [2.708, 29.683, 20.533], [1.628, 31.928, 20.533], [5.084, 29.683, 20.533], [4.004, 31.928, 20.533], [2.924, 34.173, 20.533], [1.844, 11.725, 20.533], [5.3, 34.173, 20.533], [4.22, 11.725, 20.533]]}, "notes_on_the_results": {"warnings": ["The ceramic's top, from which the height is taken, is at its highest Al, and 0.34 Å above the bare face's. Of the atoms in its outer 1 Å, 6 of 6 Al have risen by 0.30 to 0.34 Å. The rest have kept their heights within 0.1 Å."]}, "run_times": ["search of a film's placings with PET-MAD (208 atoms): 206 s on 16 vCPUs (AMD EPYC).", "r²SCAN+rVV10 relaxation of a slab (208 atoms): 738 s on 60 vCPUs (AMD EPYC).", "r²SCAN+rVV10 relaxation of a slab, 4 runs (88 to 120 atoms): 201 to 890 s each on 16 vCPUs (AMD EPYC, Intel Xeon).", "r²SCAN+rVV10 levels of a slab (208 atoms): 205 s on 60 vCPUs (AMD EPYC)."]}